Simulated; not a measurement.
{"material": "amorphous La₀.₉Zr₀.₁O₁.₁₃N₀.₂₈ on GaN", "family": "amorphous insulators on GaN and silicon carbide", "design": {"channel": "GaN", "host": "La", "guest": "Zr", "share": 0.1, "nitrogen": 0.2}, "what": "one periodic stack of amorphous La₀.₉Zr₀.₁O₁.₁₃N₀.₂₈ and GaN(0001), with two interfaces", "formula": "Ga120La37Zr4H18N133O53", "method": "Quenched from the melt with the learned potential PET-MAD, and partly relaxed in r²SCAN with the channel's inner planes held. The barriers use this stack's line-up, HSE06 edges for the channel, and dielectric-dependent PBE0 edges for the vibrating glass. The channel is two mirrored halves, whose backs are capped with hydrogen and face each other across a gap.", "check_against_measurements": {"summary": "Barriers for holes were compared with 18 photoemission values from three groups, mostly of simple oxides on GaN. A change of insulator within one group's values was 0.63 eV off, against 1.03 eV for predicting no change, but among the metal oxides alone it was hardly better than predicting no change. Barriers for electrons failed the same check (1.6 eV off, no better than no change), and oxynitrides, the interface's own dipole and the other properties are unchecked.", "properties": {"barrier for holes": {"bar": "missed, with an error in a change of 0.63 eV, where 0.5 was allowed and predicting no change gives 1.03", "least_change_taken_as_resolved": "0.65 eV"}}, "failed": {"barrier for electrons": "an error in a change of 1.63 eV, against a bar of 0.50 and 1.60 for predicting no change"}}, "known_limit": "Against 12 measured cases on GaN and SiC, ten of this method's conduction edges were within about 0.8 eV, as often high as low. MgO's was about 3 eV too low, and that of an oxide of Al and Ti 1.5 eV too high. So a change in the barrier for electrons between insulators was no better than predicting none.", "caveats": ["By our own rule, a cell is partly crystallised if its cations' strongest Bragg peak is over half a perfect crystal's. Glassy ones have 0.15 to 0.4 of it, and some lie between.", "The hybrid's gaps of these glasses can miss those of real films by about 2 eV either way. Silica's is 9.9 eV against a measured 8.9 (Afanas'ev and Stesmans, 2000), and MgO's barriers on GaN are 2.3 eV for holes and 0.1 for electrons, against a measured 1.2 and 2.8 (Supardan and colleagues, 2019)."], "against_photoemission": "This very pair wasn't compared. In the check's La₂O₃ on GaN, the barrier for holes is 0.97 eV below one group's measured value. Nitrogen moves the valence edge, and this design may miss by another amount.", "quench_ps": 13.8, "partly_crystallised": false, "strongest_bragg_peak_of_the_cations": 0.439, "barriers_ev": {"electrons": 1.11, "holes": -0.627}, "r2scan_gap_at_one_k_point_ev": 1.187, "largest_force_left_ev_angstrom": 0.131, "structure_from_learned_potential": {"lattice_angstrom": [[9.567, 5.524, 0.0], [-9.567, 5.524, 0.0], [0.0, 0.0, 49.046]], "sites_fractional": [["Ga", 0.0021, 0.4922, 0.5701], ["Ga", 0.1669, 0.8435, 0.5771], ["Ga", 0.0029, 0.0147, 0.5678], ["Ga", 0.1557, 0.3182, 0.5715], ["Ga", 0.3337, 0.6664, 0.574], ["Ga", 0.3349, 0.1689, 0.5746], ["Ga", 0.5094, 0.4976, 0.5764], ["Ga", 0.677, 0.8332, 0.5728], ["Ga", 0.5038, 0.0001, 0.5725], ["Ga", 0.6705, 0.3313, 0.5642], ["Ga", 0.8375, 0.6657, 0.5714], ["Ga", 0.8551, 0.1695, 0.5693], ["N", 0.1666, 0.6713, 0.5611], ["N", 0.3367, 0.0019, 0.5603], ["N", 0.1748, 0.1678, 0.5568], ["N", 0.3335, 0.4933, 0.5634], ["N", 0.5052, 0.8311, 0.5604], ["N", 0.5039, 0.3331, 0.5591], ["N", 0.6681, 0.6632, 0.5598], ["N", 0.8304, 0.9959, 0.5563], ["N", 0.6787, 0.1665, 0.56], ["N", 0.8377, 0.4994, 0.5579], ["N", 0.001, 0.8407, 0.5601], ["N", 0.0071, 0.3357, 0.5549], ["Ga", 0.1677, 0.6689, 0.5203], ["Ga", 0.3326, 0.9999, 0.5203], ["Ga", 0.1684, 0.1675, 0.5179], ["Ga", 0.3335, 0.4992, 0.5207], ["Ga", 0.5008, 0.8326, 0.5199], ["Ga", 0.4977, 0.3334, 0.5188], ["Ga", 0.6662, 0.6659, 0.5197], ["Ga", 0.8321, 0.9984, 0.5173], ["Ga", 0.6676, 0.1643, 0.5184], ["Ga", 0.8355, 0.5016, 0.5178], ["Ga", 0.0014, 0.8343, 0.5195], ["Ga", 0.0012, 0.334, 0.5168], ["N", 0.0, 0.5, 0.5061], ["N", 0.1667, 0.8333, 0.5061], ["N", 0.0, 0.0, 0.5061], ["N", 0.1667, 0.3333, 0.5061], ["N", 0.3333, 0.6667, 0.5061], ["N", 0.3333, 0.1667, 0.5061], ["N", 0.5, 0.5, 0.5061], ["N", 0.6667, 0.8333, 0.5061], ["N", 0.5, 0.0, 0.5061], ["N", 0.6667, 0.3333, 0.5061], ["N", 0.8333, 0.6667, 0.5061], ["N", 0.8333, 0.1667, 0.5061], ["Ga", 0.0, 0.5, 0.4662], ["Ga", 0.1667, 0.8333, 0.4662], ["Ga", 0.0, 0.0, 0.4662], ["Ga", 0.1667, 0.3333, 0.4662], ["Ga", 0.3333, 0.6667, 0.4662], ["Ga", 0.3333, 0.1667, 0.4662], ["Ga", 0.5, 0.5, 0.4662], ["Ga", 0.6667, 0.8333, 0.4662], ["Ga", 0.5, 0.0, 0.4662], ["Ga", 0.6667, 0.3333, 0.4662], ["Ga", 0.8333, 0.6667, 0.4662], ["Ga", 0.8333, 0.1667, 0.4662], ["N", 0.1667, 0.6667, 0.4531], ["N", 0.3333, 1.0, 0.4531], ["N", 0.1667, 0.1667, 0.4531], ["N", 0.3333, 0.5, 0.4531], ["N", 0.5, 0.8333, 0.4531], ["N", 0.5, 0.3333, 0.4531], ["N", 0.6667, 0.6667, 0.4531], ["N", 0.8333, 1.0, 0.4531], ["N", 0.6667, 0.1667, 0.4531], ["N", 0.8333, 0.5, 0.4531], ["N", 0.0, 0.8333, 0.4531], ["N", 1.0, 0.3333, 0.4531], ["Ga", 0.1667, 0.6667, 0.4132], ["Ga", 0.3333, 1.0, 0.4132], ["Ga", 0.1667, 0.1667, 0.4132], ["Ga", 0.3333, 0.5, 0.4132], ["Ga", 0.5, 0.8333, 0.4132], ["Ga", 0.5, 0.3333, 0.4132], ["Ga", 0.6667, 0.6667, 0.4132], ["Ga", 0.8333, 1.0, 0.4132], ["Ga", 0.6667, 0.1667, 0.4132], ["Ga", 0.8333, 0.5, 0.4132], ["Ga", 0.0, 0.8333, 0.4132], ["Ga", 1.0, 0.3333, 0.4132], ["N", 0.0, 0.5, 0.4002], ["N", 0.1667, 0.8333, 0.4002], ["N", 0.0, 0.0, 0.4002], ["N", 0.1667, 0.3333, 0.4002], ["N", 0.3333, 0.6667, 0.4002], ["N", 0.3333, 0.1667, 0.4002], ["N", 0.5, 0.5, 0.4002], ["N", 0.6667, 0.8333, 0.4002], ["N", 0.5, 0.0, 0.4002], ["N", 0.6667, 0.3333, 0.4002], ["N", 0.8333, 0.6667, 0.4002], ["N", 0.8333, 0.1667, 0.4002], ["Ga", 0.0, 0.5, 0.3603], ["Ga", 0.1667, 0.8333, 0.3603], ["Ga", 0.0, 0.0, 0.3603], ["Ga", 0.1667, 0.3333, 0.3603], ["Ga", 0.3333, 0.6667, 0.3603], ["Ga", 0.3333, 0.1667, 0.3603], ["Ga", 0.5, 0.5, 0.3603], ["Ga", 0.6667, 0.8333, 0.3603], ["Ga", 0.5, 0.0, 0.3603], ["Ga", 0.6667, 0.3333, 0.3603], ["Ga", 0.8333, 0.6667, 0.3603], ["Ga", 0.8333, 0.1667, 0.3603], ["N", 0.1667, 0.6667, 0.3472], ["N", 0.3333, 1.0, 0.3472], ["N", 0.1667, 0.1667, 0.3472], ["N", 0.3333, 0.5, 0.3472], ["N", 0.5, 0.8333, 0.3472], ["N", 0.5, 0.3333, 0.3472], ["N", 0.6667, 0.6667, 0.3472], ["N", 0.8333, 1.0, 0.3472], ["N", 0.6667, 0.1667, 0.3472], ["N", 0.8333, 0.5, 0.3472], ["N", 0.0, 0.8333, 0.3472], ["N", 1.0, 0.3333, 0.3472], ["H", 0.3333, 1.0, 0.3264], ["H", 0.1667, 0.1667, 0.3264], ["H", 0.3333, 0.5, 0.3264], ["H", 0.5, 0.8333, 0.3264], ["H", 0.6667, 0.6667, 0.3264], ["H", 0.6667, 0.1667, 0.3264], ["H", 0.8333, 0.5, 0.3264], ["H", 0.0, 0.8333, 0.3264], ["H", 1.0, 0.3333, 0.3264], ["Ga", 0.9931, 0.4932, 0.9997], ["Ga", 0.173, 0.8379, 0.995], ["Ga", 0.9991, 0.9982, 0.0007], ["Ga", 0.1611, 0.3285, 0.9991], ["Ga", 0.3274, 0.658, 0.9976], ["Ga", 0.3369, 0.1702, 0.9983], ["Ga", 0.5021, 0.5022, 0.0012], ["Ga", 0.6644, 0.8289, 0.0005], ["Ga", 0.5003, 0.0046, 0.9982], ["Ga", 0.6703, 0.336, 0.0128], ["Ga", 0.8294, 0.6648, 0.0027], ["Ga", 0.8351, 0.1629, 0.999], ["N", 0.1632, 0.6649, 0.0107], ["N", 0.3341, 0.0027, 0.0119], ["N", 0.1689, 0.1662, 0.0124], ["N", 0.3304, 0.4955, 0.0126], ["N", 0.4956, 0.8324, 0.0109], ["N", 0.5001, 0.3335, 0.014], ["N", 0.6647, 0.6663, 0.015], ["N", 0.8311, 0.9968, 0.0134], ["N", 0.6693, 0.166, 0.0133], ["N", 0.837, 0.503, 0.016], ["N", 0.003, 0.8316, 0.012], ["N", 0.9969, 0.33, 0.0131], ["Ga", 0.1669, 0.6676, 0.0515], ["Ga", 0.3326, 0.9997, 0.0519], ["Ga", 0.167, 0.167, 0.0525], ["Ga", 0.332, 0.4998, 0.0526], ["Ga", 0.4987, 0.8324, 0.0519], ["Ga", 0.4957, 0.3329, 0.0545], ["Ga", 0.6664, 0.667, 0.054], ["Ga", 0.8333, 0.9993, 0.053], ["Ga", 0.667, 0.1619, 0.0541], ["Ga", 0.8379, 0.504, 0.0554], ["Ga", 0.0023, 0.8341, 0.0523], ["Ga", 0.9999, 0.333, 0.0528], ["N", 0.0, 0.5, 0.066], ["N", 0.1667, 0.8333, 0.066], ["N", 0.0, 0.0, 0.066], ["N", 0.1667, 0.3333, 0.066], ["N", 0.3333, 0.6667, 0.066], ["N", 0.3333, 0.1667, 0.066], ["N", 0.5, 0.5, 0.066], ["N", 0.6667, 0.8333, 0.066], ["N", 0.5, 0.0, 0.066], ["N", 0.6667, 0.3333, 0.066], ["N", 0.8333, 0.6667, 0.066], ["N", 0.8333, 0.1667, 0.066], ["Ga", 0.0, 0.5, 0.1059], ["Ga", 0.1667, 0.8333, 0.1059], ["Ga", 0.0, 0.0, 0.1059], ["Ga", 0.1667, 0.3333, 0.1059], ["Ga", 0.3333, 0.6667, 0.1059], ["Ga", 0.3333, 0.1667, 0.1059], ["Ga", 0.5, 0.5, 0.1059], ["Ga", 0.6667, 0.8333, 0.1059], ["Ga", 0.5, 0.0, 0.1059], ["Ga", 0.6667, 0.3333, 0.1059], ["Ga", 0.8333, 0.6667, 0.1059], ["Ga", 0.8333, 0.1667, 0.1059], ["N", 0.1667, 0.6667, 0.119], ["N", 0.3333, 1.0, 0.119], ["N", 0.1667, 0.1667, 0.119], ["N", 0.3333, 0.5, 0.119], ["N", 0.5, 0.8333, 0.119], ["N", 0.5, 0.3333, 0.119], ["N", 0.6667, 0.6667, 0.119], ["N", 0.8333, 1.0, 0.119], ["N", 0.6667, 0.1667, 0.119], ["N", 0.8333, 0.5, 0.119], ["N", 0.0, 0.8333, 0.119], ["N", 1.0, 0.3333, 0.119], ["Ga", 0.1667, 0.6667, 0.1589], ["Ga", 0.3333, 1.0, 0.1589], ["Ga", 0.1667, 0.1667, 0.1589], ["Ga", 0.3333, 0.5, 0.1589], ["Ga", 0.5, 0.8333, 0.1589], ["Ga", 0.5, 0.3333, 0.1589], ["Ga", 0.6667, 0.6667, 0.1589], ["Ga", 0.8333, 1.0, 0.1589], ["Ga", 0.6667, 0.1667, 0.1589], ["Ga", 0.8333, 0.5, 0.1589], ["Ga", 0.0, 0.8333, 0.1589], ["Ga", 1.0, 0.3333, 0.1589], ["N", 0.0, 0.5, 0.1719], ["N", 0.1667, 0.8333, 0.1719], ["N", 0.0, 0.0, 0.1719], ["N", 0.1667, 0.3333, 0.1719], ["N", 0.3333, 0.6667, 0.1719], ["N", 0.3333, 0.1667, 0.1719], ["N", 0.5, 0.5, 0.1719], ["N", 0.6667, 0.8333, 0.1719], ["N", 0.5, 0.0, 0.1719], ["N", 0.6667, 0.3333, 0.1719], ["N", 0.8333, 0.6667, 0.1719], ["N", 0.8333, 0.1667, 0.1719], ["Ga", 0.0, 0.5, 0.2118], ["Ga", 0.1667, 0.8333, 0.2118], ["Ga", 0.0, 0.0, 0.2118], ["Ga", 0.1667, 0.3333, 0.2118], ["Ga", 0.3333, 0.6667, 0.2118], ["Ga", 0.3333, 0.1667, 0.2118], ["Ga", 0.5, 0.5, 0.2118], ["Ga", 0.6667, 0.8333, 0.2118], ["Ga", 0.5, 0.0, 0.2118], ["Ga", 0.6667, 0.3333, 0.2118], ["Ga", 0.8333, 0.6667, 0.2118], ["Ga", 0.8333, 0.1667, 0.2118], ["N", 0.1667, 0.6667, 0.2249], ["N", 0.3333, 1.0, 0.2249], ["N", 0.1667, 0.1667, 0.2249], ["N", 0.3333, 0.5, 0.2249], ["N", 0.5, 0.8333, 0.2249], ["N", 0.5, 0.3333, 0.2249], ["N", 0.6667, 0.6667, 0.2249], ["N", 0.8333, 1.0, 0.2249], ["N", 0.6667, 0.1667, 0.2249], ["N", 0.8333, 0.5, 0.2249], ["N", 0.0, 0.8333, 0.2249], ["N", 1.0, 0.3333, 0.2249], ["H", 0.3333, 1.0, 0.2457], ["H", 0.1667, 0.1667, 0.2457], ["H", 0.3333, 0.5, 0.2457], ["H", 0.5, 0.8333, 0.2457], ["H", 0.6667, 0.6667, 0.2457], ["H", 0.6667, 0.1667, 0.2457], ["H", 0.8333, 0.5, 0.2457], ["H", 0.0, 0.8333, 0.2457], ["H", 1.0, 0.3333, 0.2457], ["La", 0.1089, 0.4604, 0.7542], ["La", 0.5364, 0.8465, 0.6334], ["O", 0.5504, 0.7435, 0.8198], ["N", 0.1467, 0.8548, 0.6156], ["O", 0.6628, 0.2152, 0.8533], ["La", 0.8425, 0.8189, 0.7447], ["O", 0.0156, 0.16, 0.8218], ["O", 0.6736, 0.8092, 0.963], ["O", 0.6568, 0.4677, 0.9185], ["La", 0.36, 0.3624, 0.6427], ["O", 0.7558, 0.9197, 0.8594], ["O", 0.6404, 0.0351, 0.7901], ["O", 0.8819, 0.3271, 0.7717], ["Zr", 0.8241, 0.9778, 0.9396], ["La", 0.3513, 0.0391, 0.6375], ["O", 0.5203, 0.0163, 0.6096], ["O", 0.7288, 0.3009, 0.7204], ["O", 0.2944, 0.1496, 0.677], ["O", 0.5738, 0.4061, 0.6666], ["Zr", 0.6728, 0.6471, 0.9374], ["O", 0.9956, 0.004, 0.9631], ["O", 0.8545, 0.4285, 0.6507], ["N", 0.3195, 0.2023, 0.6111], ["La", 0.5794, 0.5329, 0.8187], ["O", 0.3342, 0.547, 0.7789], ["O", 0.5126, 0.6379, 0.9145], ["O", 0.52, 0.0446, 0.9612], ["O", 0.9566, 0.4818, 0.84], ["La", 0.4105, 0.4459, 0.7461], ["La", 0.1525, 0.5984, 0.8717], ["La", 0.1275, 0.1654, 0.702], ["La", 0.6267, 0.2905, 0.9491], ["O", 0.3209, 0.6348, 0.9599], ["La", 0.9489, 0.6709, 0.8175], ["Zr", 0.2282, 0.5218, 0.689], ["La", 0.713, 0.0803, 0.8835], ["O", 0.6863, 0.3806, 0.8028], ["O", 0.9943, 0.169, 0.5963], ["La", 0.9373, 0.8748, 0.6331], ["N", 0.7657, 0.6346, 0.8502], ["La", 0.2128, 0.2567, 0.8531], ["O", 0.8581, 0.6469, 0.608], ["La", 0.1256, 0.1204, 0.7827], ["O", 0.4056, 0.4791, 0.8515], ["O", 0.7003, 0.8964, 0.7226], ["La", 0.3051, 0.9815, 0.855], ["O", 0.9833, 0.612, 0.741], ["La", 0.1787, 0.0431, 0.936], ["N", 0.4773, 0.2801, 0.7536], ["La", 0.3305, 0.4462, 0.9355], ["La", 0.4989, 0.1872, 0.7033], ["O", 0.8858, 0.0236, 0.7684], ["N", 0.3749, 0.8186, 0.8792], ["O", 0.557, 0.5011, 0.6132], ["O", 0.9848, 0.0807, 0.6615], ["La", 0.9257, 0.8681, 0.8761], ["La", 0.7564, 0.1134, 0.7469], ["La", 0.9781, 0.3321, 0.9298], ["La", 0.4605, 0.1346, 0.7887], ["O", 0.5163, 0.5022, 0.9642], ["O", 0.994, 0.4305, 0.6052], ["La", 0.4225, 0.839, 0.9354], ["La", 0.1126, 0.633, 0.6303], ["O", 0.7965, 0.618, 0.9666], ["O", 0.9234, 0.1098, 0.9074], ["Zr", 0.7345, 0.5112, 0.6376], ["O", 0.8274, 0.1402, 0.9615], ["O", 0.456, 0.6822, 0.6712], ["N", 0.1902, 0.8566, 0.9557], ["La", 0.5238, 0.7149, 0.8704], ["O", 0.172, 0.4165, 0.6507], ["N", 0.2579, 0.8544, 0.7887], ["O", 0.2907, 0.6513, 0.7268], ["N", 0.8004, 0.7287, 0.7895], ["O", 0.1398, 0.3215, 0.9616], ["O", 0.6431, 0.9289, 0.9172], ["La", 0.9826, 0.6664, 0.9397], ["O", 0.0929, 0.9769, 0.7372], ["La", 0.4857, 0.8553, 0.7048], ["O", 0.3671, 0.2051, 0.9601], ["La", 0.7536, 0.4398, 0.8778], ["O", 0.6592, 0.5822, 0.7316], ["N", 0.8624, 0.8051, 0.9201], ["La", 0.4261, 0.7818, 0.7863], ["O", 0.1423, 0.6437, 0.6772], ["O", 0.0879, 0.7976, 0.8538], ["N", 0.8137, 0.6789, 0.6625], ["O", 0.9342, 0.4581, 0.9634], ["La", 0.9139, 0.4956, 0.6963], ["La", 0.7792, 0.9187, 0.8114], ["O", 0.1767, 0.4324, 0.8976], ["La", 0.6094, 0.6119, 0.6881], ["N", 0.5006, 0.0092, 0.6719], ["La", 0.9523, 0.2555, 0.6399], ["O", 0.7313, 0.8628, 0.6097], ["O", 0.9762, 0.541, 0.9011], ["N", 0.3055, 0.1614, 0.8208], ["O", 0.3439, 0.419, 0.6992], ["N", 0.0474, 0.3771, 0.7068], ["O", 0.7369, 0.2616, 0.9133], ["La", 0.8205, 0.2733, 0.8175], ["O", 0.4523, 0.9938, 0.7375], ["La", 0.7395, 0.4471, 0.7579], ["La", 0.1947, 0.835, 0.7431], ["O", 0.1936, 0.0669, 0.8838], ["O", 0.1692, 0.2789, 0.7498], ["O", 0.3364, 0.6858, 0.6115]]}, "structure_after_r2scan": {"lattice_angstrom": [[9.567, 5.524, 0.0], [-9.567, 5.524, 0.0], [0.0, 0.0, 49.046]], "sites_fractional": [["Ga", 0.9989, 0.4915, 0.5697], ["Ga", 0.1648, 0.8464, 0.5772], ["Ga", 0.0015, 0.015, 0.5682], ["Ga", 0.155, 0.3178, 0.5722], ["Ga", 0.3289, 0.6662, 0.5738], ["Ga", 0.3326, 0.1716, 0.5749], ["Ga", 0.5064, 0.4993, 0.5763], ["Ga", 0.674, 0.8345, 0.5726], ["Ga", 0.5015, 0.0024, 0.5734], ["Ga", 0.6701, 0.3332, 0.5652], ["Ga", 0.8361, 0.6678, 0.5718], ["Ga", 0.8543, 0.1704, 0.5704], ["N", 0.1632, 0.6712, 0.5607], ["N", 0.3359, 0.0044, 0.5603], ["N", 0.1718, 0.168, 0.5567], ["N", 0.3318, 0.4947, 0.5629], ["N", 0.5021, 0.8328, 0.5606], ["N", 0.5036, 0.3353, 0.5593], ["N", 0.6668, 0.6649, 0.5597], ["N", 0.8293, 0.9972, 0.5564], ["N", 0.6772, 0.1675, 0.5604], ["N", 0.8358, 0.5013, 0.5578], ["N", 0.9989, 0.8412, 0.5598], ["N", 0.0066, 0.3352, 0.5552], ["Ga", 0.1671, 0.669, 0.5205], ["Ga", 0.3325, 0.0003, 0.5206], ["Ga", 0.1681, 0.1675, 0.518], ["Ga", 0.3329, 0.499, 0.521], ["Ga", 0.5004, 0.8331, 0.5203], ["Ga", 0.4978, 0.3336, 0.5192], ["Ga", 0.6661, 0.6661, 0.5199], ["Ga", 0.8322, 0.9988, 0.5177], ["Ga", 0.6677, 0.1645, 0.519], ["Ga", 0.835, 0.5018, 0.5181], ["Ga", 0.001, 0.8345, 0.5197], ["Ga", 0.0013, 0.3337, 0.5172], ["N", 0.0, 0.5, 0.5061], ["N", 0.1667, 0.8333, 0.5061], ["N", 0.0, 0.0, 0.5061], ["N", 0.1667, 0.3333, 0.5061], ["N", 0.3333, 0.6667, 0.5061], ["N", 0.3333, 0.1667, 0.5061], ["N", 0.5, 0.5, 0.5061], ["N", 0.6667, 0.8333, 0.5061], ["N", 0.5, 0.0, 0.5061], ["N", 0.6667, 0.3333, 0.5061], ["N", 0.8333, 0.6667, 0.5061], ["N", 0.8333, 0.1667, 0.5061], ["Ga", 0.0, 0.5, 0.4662], ["Ga", 0.1667, 0.8333, 0.4662], ["Ga", 0.0, 0.0, 0.4662], ["Ga", 0.1667, 0.3333, 0.4662], ["Ga", 0.3333, 0.6667, 0.4662], ["Ga", 0.3333, 0.1667, 0.4662], ["Ga", 0.5, 0.5, 0.4662], ["Ga", 0.6667, 0.8333, 0.4662], ["Ga", 0.5, 0.0, 0.4662], ["Ga", 0.6667, 0.3333, 0.4662], ["Ga", 0.8333, 0.6667, 0.4662], ["Ga", 0.8333, 0.1667, 0.4662], ["N", 0.1667, 0.6667, 0.4531], ["N", 0.3333, 1.0, 0.4531], ["N", 0.1667, 0.1667, 0.4531], ["N", 0.3333, 0.5, 0.4531], ["N", 0.5, 0.8333, 0.4531], ["N", 0.5, 0.3333, 0.4531], ["N", 0.6667, 0.6667, 0.4531], ["N", 0.8333, 1.0, 0.4531], ["N", 0.6667, 0.1667, 0.4531], ["N", 0.8333, 0.5, 0.4531], ["N", 0.0, 0.8333, 0.4531], ["N", 1.0, 0.3333, 0.4531], ["Ga", 0.1667, 0.6667, 0.4132], ["Ga", 0.3333, 1.0, 0.4132], ["Ga", 0.1667, 0.1667, 0.4132], ["Ga", 0.3333, 0.5, 0.4132], ["Ga", 0.5, 0.8333, 0.4132], ["Ga", 0.5, 0.3333, 0.4132], ["Ga", 0.6667, 0.6667, 0.4132], ["Ga", 0.8333, 1.0, 0.4132], ["Ga", 0.6667, 0.1667, 0.4132], ["Ga", 0.8333, 0.5, 0.4132], ["Ga", 0.0, 0.8333, 0.4132], ["Ga", 1.0, 0.3333, 0.4132], ["N", 0.0, 0.5, 0.4002], ["N", 0.1667, 0.8333, 0.4002], ["N", 0.0, 0.0, 0.4002], ["N", 0.1667, 0.3333, 0.4002], ["N", 0.3333, 0.6667, 0.4002], ["N", 0.3333, 0.1667, 0.4002], ["N", 0.5, 0.5, 0.4002], ["N", 0.6667, 0.8333, 0.4002], ["N", 0.5, 0.0, 0.4002], ["N", 0.6667, 0.3333, 0.4002], ["N", 0.8333, 0.6667, 0.4002], ["N", 0.8333, 0.1667, 0.4002], ["Ga", 0.0, 0.5, 0.3603], ["Ga", 0.1667, 0.8333, 0.3603], ["Ga", 0.0, 0.0, 0.3603], ["Ga", 0.1667, 0.3333, 0.3603], ["Ga", 0.3333, 0.6667, 0.3603], ["Ga", 0.3333, 0.1667, 0.3603], ["Ga", 0.5, 0.5, 0.3603], ["Ga", 0.6667, 0.8333, 0.3603], ["Ga", 0.5, 0.0, 0.3603], ["Ga", 0.6667, 0.3333, 0.3603], ["Ga", 0.8333, 0.6667, 0.3603], ["Ga", 0.8333, 0.1667, 0.3603], ["N", 0.1667, 0.6667, 0.3472], ["N", 0.3333, 1.0, 0.3472], ["N", 0.1667, 0.1667, 0.3472], ["N", 0.3333, 0.5, 0.3472], ["N", 0.5, 0.8333, 0.3472], ["N", 0.5, 0.3333, 0.3472], ["N", 0.6667, 0.6667, 0.3472], ["N", 0.8333, 1.0, 0.3472], ["N", 0.6667, 0.1667, 0.3472], ["N", 0.8333, 0.5, 0.3472], ["N", 0.0, 0.8333, 0.3472], ["N", 1.0, 0.3333, 0.3472], ["H", 0.3333, 1.0, 0.3264], ["H", 0.1667, 0.1667, 0.3264], ["H", 0.3333, 0.5, 0.3264], ["H", 0.5, 0.8333, 0.3264], ["H", 0.6667, 0.6667, 0.3264], ["H", 0.6667, 0.1667, 0.3264], ["H", 0.8333, 0.5, 0.3264], ["H", 0.0, 0.8333, 0.3264], ["H", 1.0, 0.3333, 0.3264], ["Ga", 0.9951, 0.4955, 0.9995], ["Ga", 0.1717, 0.8382, 0.9952], ["Ga", 0.9974, 0.998, 0.0006], ["Ga", 0.1611, 0.329, 0.9983], ["Ga", 0.3269, 0.6584, 0.9974], ["Ga", 0.3357, 0.1698, 0.9984], ["Ga", 0.5002, 0.5024, 0.0009], ["Ga", 0.664, 0.8299, 0.0006], ["Ga", 0.4992, 0.0055, 0.9979], ["Ga", 0.6707, 0.3361, 0.0125], ["Ga", 0.8266, 0.6632, 0.002], ["Ga", 0.8349, 0.1639, 0.9991], ["N", 0.1639, 0.666, 0.0112], ["N", 0.3334, 0.0031, 0.0123], ["N", 0.1678, 0.1663, 0.0124], ["N", 0.3293, 0.4956, 0.0127], ["N", 0.4952, 0.8332, 0.011], ["N", 0.5003, 0.334, 0.0139], ["N", 0.6634, 0.6661, 0.0149], ["N", 0.8305, 0.9976, 0.0136], ["N", 0.6688, 0.1661, 0.0135], ["N", 0.8369, 0.5032, 0.0159], ["N", 0.9999, 0.8306, 0.012], ["N", 0.9976, 0.3311, 0.013], ["Ga", 0.167, 0.6678, 0.0514], ["Ga", 0.3325, 0.9997, 0.0518], ["Ga", 0.1668, 0.1672, 0.0522], ["Ga", 0.3316, 0.4997, 0.0523], ["Ga", 0.4984, 0.8326, 0.0516], ["Ga", 0.4957, 0.3331, 0.0541], ["Ga", 0.6663, 0.6671, 0.0537], ["Ga", 0.8332, 0.9993, 0.0529], ["Ga", 0.6669, 0.1618, 0.0538], ["Ga", 0.838, 0.5042, 0.055], ["Ga", 0.0017, 0.8337, 0.052], ["Ga", 0.0002, 0.3332, 0.0524], ["N", 0.0, 0.5, 0.066], ["N", 0.1667, 0.8333, 0.066], ["N", 0.0, 0.0, 0.066], ["N", 0.1667, 0.3333, 0.066], ["N", 0.3333, 0.6667, 0.066], ["N", 0.3333, 0.1667, 0.066], ["N", 0.5, 0.5, 0.066], ["N", 0.6667, 0.8333, 0.066], ["N", 0.5, 0.0, 0.066], ["N", 0.6667, 0.3333, 0.066], ["N", 0.8333, 0.6667, 0.066], ["N", 0.8333, 0.1667, 0.066], ["Ga", 0.0, 0.5, 0.1059], ["Ga", 0.1667, 0.8333, 0.1059], ["Ga", 0.0, 0.0, 0.1059], ["Ga", 0.1667, 0.3333, 0.1059], ["Ga", 0.3333, 0.6667, 0.1059], ["Ga", 0.3333, 0.1667, 0.1059], ["Ga", 0.5, 0.5, 0.1059], ["Ga", 0.6667, 0.8333, 0.1059], ["Ga", 0.5, 0.0, 0.1059], ["Ga", 0.6667, 0.3333, 0.1059], ["Ga", 0.8333, 0.6667, 0.1059], ["Ga", 0.8333, 0.1667, 0.1059], ["N", 0.1667, 0.6667, 0.119], ["N", 0.3333, 1.0, 0.119], ["N", 0.1667, 0.1667, 0.119], ["N", 0.3333, 0.5, 0.119], ["N", 0.5, 0.8333, 0.119], ["N", 0.5, 0.3333, 0.119], ["N", 0.6667, 0.6667, 0.119], ["N", 0.8333, 1.0, 0.119], ["N", 0.6667, 0.1667, 0.119], ["N", 0.8333, 0.5, 0.119], ["N", 0.0, 0.8333, 0.119], ["N", 1.0, 0.3333, 0.119], ["Ga", 0.1667, 0.6667, 0.1589], ["Ga", 0.3333, 1.0, 0.1589], ["Ga", 0.1667, 0.1667, 0.1589], ["Ga", 0.3333, 0.5, 0.1589], ["Ga", 0.5, 0.8333, 0.1589], ["Ga", 0.5, 0.3333, 0.1589], ["Ga", 0.6667, 0.6667, 0.1589], ["Ga", 0.8333, 1.0, 0.1589], ["Ga", 0.6667, 0.1667, 0.1589], ["Ga", 0.8333, 0.5, 0.1589], ["Ga", 0.0, 0.8333, 0.1589], ["Ga", 1.0, 0.3333, 0.1589], ["N", 0.0, 0.5, 0.1719], ["N", 0.1667, 0.8333, 0.1719], ["N", 0.0, 0.0, 0.1719], ["N", 0.1667, 0.3333, 0.1719], ["N", 0.3333, 0.6667, 0.1719], ["N", 0.3333, 0.1667, 0.1719], ["N", 0.5, 0.5, 0.1719], ["N", 0.6667, 0.8333, 0.1719], ["N", 0.5, 0.0, 0.1719], ["N", 0.6667, 0.3333, 0.1719], ["N", 0.8333, 0.6667, 0.1719], ["N", 0.8333, 0.1667, 0.1719], ["Ga", 0.0, 0.5, 0.2118], ["Ga", 0.1667, 0.8333, 0.2118], ["Ga", 0.0, 0.0, 0.2118], ["Ga", 0.1667, 0.3333, 0.2118], ["Ga", 0.3333, 0.6667, 0.2118], ["Ga", 0.3333, 0.1667, 0.2118], ["Ga", 0.5, 0.5, 0.2118], ["Ga", 0.6667, 0.8333, 0.2118], ["Ga", 0.5, 0.0, 0.2118], ["Ga", 0.6667, 0.3333, 0.2118], ["Ga", 0.8333, 0.6667, 0.2118], ["Ga", 0.8333, 0.1667, 0.2118], ["N", 0.1667, 0.6667, 0.2249], ["N", 0.3333, 1.0, 0.2249], ["N", 0.1667, 0.1667, 0.2249], ["N", 0.3333, 0.5, 0.2249], ["N", 0.5, 0.8333, 0.2249], ["N", 0.5, 0.3333, 0.2249], ["N", 0.6667, 0.6667, 0.2249], ["N", 0.8333, 1.0, 0.2249], ["N", 0.6667, 0.1667, 0.2249], ["N", 0.8333, 0.5, 0.2249], ["N", 0.0, 0.8333, 0.2249], ["N", 1.0, 0.3333, 0.2249], ["H", 0.3333, 1.0, 0.2457], ["H", 0.1667, 0.1667, 0.2457], ["H", 0.3333, 0.5, 0.2457], ["H", 0.5, 0.8333, 0.2457], ["H", 0.6667, 0.6667, 0.2457], ["H", 0.6667, 0.1667, 0.2457], ["H", 0.8333, 0.5, 0.2457], ["H", 0.0, 0.8333, 0.2457], ["H", 1.0, 0.3333, 0.2457], ["La", 0.0912, 0.4716, 0.754], ["La", 0.5211, 0.8392, 0.6325], ["O", 0.5372, 0.752, 0.8192], ["N", 0.1433, 0.86, 0.6151], ["O", 0.6594, 0.2258, 0.8544], ["La", 0.828, 0.8271, 0.7455], ["O", 0.9975, 0.1797, 0.8223], ["O", 0.6734, 0.8104, 0.9636], ["O", 0.637, 0.465, 0.918], ["La", 0.346, 0.3676, 0.6431], ["O", 0.7414, 0.9247, 0.8598], ["O", 0.6383, 0.054, 0.7941], ["O", 0.8637, 0.3368, 0.7719], ["Zr", 0.82, 0.9806, 0.9394], ["La", 0.3398, 0.0459, 0.6378], ["O", 0.5123, 0.0189, 0.6106], ["O", 0.7073, 0.3079, 0.7213], ["O", 0.2711, 0.1656, 0.6749], ["O", 0.5622, 0.4177, 0.6678], ["Zr", 0.6663, 0.6493, 0.9374], ["O", 0.9914, 0.0049, 0.9634], ["O", 0.8376, 0.4382, 0.6501], ["N", 0.3139, 0.2112, 0.6106], ["La", 0.5863, 0.5512, 0.8191], ["O", 0.3086, 0.5596, 0.778], ["O", 0.5063, 0.645, 0.9151], ["O", 0.5159, 0.0473, 0.9614], ["O", 0.9555, 0.4979, 0.8391], ["La", 0.3952, 0.4576, 0.7478], ["La", 0.1468, 0.6031, 0.8711], ["La", 0.1063, 0.181, 0.7029], ["La", 0.6193, 0.298, 0.9489], ["O", 0.3176, 0.6348, 0.9601], ["La", 0.9719, 0.6942, 0.8144], ["Zr", 0.2135, 0.5313, 0.6885], ["La", 0.6991, 0.0827, 0.8843], ["O", 0.6676, 0.3845, 0.8039], ["O", 0.9899, 0.1682, 0.5972], ["La", 0.9267, 0.8896, 0.6341], ["N", 0.741, 0.6407, 0.8544], ["La", 0.1999, 0.266, 0.8539], ["O", 0.854, 0.6519, 0.6084], ["La", 0.1058, 0.1313, 0.783], ["O", 0.3933, 0.4847, 0.8508], ["O", 0.6734, 0.8893, 0.7233], ["La", 0.2975, 0.9919, 0.8579], ["O", 0.9632, 0.6216, 0.7396], ["La", 0.1754, 0.0468, 0.9363], ["N", 0.4559, 0.2876, 0.7568], ["La", 0.3276, 0.4441, 0.9336], ["La", 0.4808, 0.215, 0.7022], ["O", 0.8656, 0.0319, 0.7681], ["N", 0.3631, 0.8257, 0.8819], ["O", 0.5498, 0.511, 0.6133], ["O", 0.9571, 0.0839, 0.662], ["La", 0.9056, 0.8621, 0.875], ["La", 0.7249, 0.1133, 0.7488], ["La", 0.9728, 0.3355, 0.9294], ["La", 0.4545, 0.1589, 0.7923], ["O", 0.509, 0.5016, 0.9641], ["O", 0.976, 0.4265, 0.6046], ["La", 0.4135, 0.8373, 0.9349], ["La", 0.0909, 0.6339, 0.6296], ["O", 0.7865, 0.6088, 0.9663], ["O", 0.9156, 0.1139, 0.9077], ["Zr", 0.7204, 0.526, 0.6382], ["O", 0.8277, 0.1434, 0.962], ["O", 0.4402, 0.6954, 0.6719], ["N", 0.184, 0.8568, 0.9565], ["La", 0.5143, 0.7145, 0.8698], ["O", 0.1624, 0.4242, 0.6504], ["N", 0.1971, 0.8032, 0.7885], ["O", 0.2672, 0.6561, 0.725], ["N", 0.8027, 0.7435, 0.7909], ["O", 0.1413, 0.3216, 0.9611], ["O", 0.6388, 0.9339, 0.9187], ["La", 0.979, 0.6717, 0.9393], ["O", 0.0776, 0.987, 0.7385], ["La", 0.4647, 0.8662, 0.7062], ["O", 0.3629, 0.2059, 0.9607], ["La", 0.7487, 0.448, 0.8775], ["O", 0.644, 0.5879, 0.7326], ["N", 0.8548, 0.8068, 0.9204], ["La", 0.4051, 0.793, 0.7859], ["O", 0.1229, 0.6474, 0.6759], ["O", 0.0803, 0.8079, 0.8545], ["N", 0.7977, 0.6952, 0.6626], ["O", 0.9404, 0.467, 0.9635], ["La", 0.8953, 0.4964, 0.696], ["La", 0.7629, 0.9306, 0.8119], ["O", 0.1707, 0.4339, 0.897], ["La", 0.5966, 0.6285, 0.6897], ["N", 0.4686, 0.0305, 0.6773], ["La", 0.9398, 0.2643, 0.641], ["O", 0.7188, 0.8645, 0.6097], ["O", 0.9726, 0.5437, 0.9011], ["N", 0.2768, 0.1525, 0.8216], ["O", 0.3315, 0.4309, 0.7001], ["N", 0.0306, 0.3795, 0.7047], ["O", 0.7316, 0.2683, 0.9139], ["La", 0.8194, 0.2824, 0.8178], ["O", 0.4449, 0.9737, 0.7469], ["La", 0.7251, 0.4546, 0.7587], ["La", 0.1745, 0.8394, 0.7431], ["O", 0.2034, 0.0892, 0.8863], ["O", 0.1526, 0.2909, 0.7498], ["O", 0.325, 0.6823, 0.611]]}, "definitions": "The barrier for holes is the channel's valence edge less the insulator's, and that for electrons is the insulator's conduction edge less the channel's. By our own rule, the glass's valence edge passes over one filled level for every 20 anions, which in oxides usually puts it 0.2 to 0.7 eV under the highest, and with nitrogen can put it further. Its conduction edge passes over up to as many empty levels that are spread over fewer than ten atoms.", "run_times": ["r²SCAN and HSE06 on the channel's crystal (4 atoms): 11 s on 16 vCPUs (Intel Xeon).", "melt, quench and vibrations of the glass with PET-MAD, 6 runs (94 atoms): 1,153 to 1,709 s each on 4 vCPUs (AMD EPYC).", "r²SCAN relaxation of the glass in the DFT code, 6 runs (94 atoms): 310 to 923 s each on 16 vCPUs (Intel Xeon).", "levels of the glass in the DFT code, once with HSE06 and twice with dielectric-dependent PBE0, 6 runs (94 atoms): 392 to 579 s each on 16 vCPUs (Intel Xeon).", "melt and quench of the insulator on the channel with PET-MAD, 10 runs (275 atoms): 778 to 1,650 s each on 16 vCPUs (AMD EPYC, Intel Xeon).", "r²SCAN relaxation of the stack in the DFT code, 10 runs (365 atoms): 653 to 1,180 s each on 16 vCPUs (AMD EPYC, Intel Xeon)."]}